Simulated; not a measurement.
{"formula": "YPd4Ga2", "space_group": "P4_2/mnm", "property": "orbital make-up of the electronic states", "method": {"name": "r²SCAN, with Löwdin's projections of the states", "program": "our DFT code", "known_error": "In our tests on 61 crystals, our DFT code and VASP agreed within 0.05 eV on a centre and 1 point on a share nine times in ten, but another choice of orbitals often changes a share by 10 to 60% of itself, and typically moves a centre by 0.1 eV, or by 0.3 for an early metal's d and 0.7 for a metal's p."}, "notes": ["Our DFT code projects the states on free atoms' orbitals, made orthogonal by Löwdin's method, and our own script averages over energy, so counts and shares are approximate.", "A shell's centre is the mean energy of the middle 80% of its filled states, over all its element's atoms, and its marks are the means around their 10% and 90% points. Its count includes its share of the bonds, so a formally empty shell has one too.", "Energies are from the Fermi level, and states are counted down to −12 eV, or −17 for Y 4d, Ga 4s and Ga 4p. A shell may have gaps between its marks, so its centre is a mean and needn't be a level. Weight in a distant band can pull a mark far out, and the centre too.", "Densities of states are of both spins, and are converged to about 5%, except beside narrow peaks and in dips. Those at the Fermi level are averaged over about 0.1 eV, so beside a steep edge they take in its tail.", "The rest of the states lies in shells that aren't named, such as most elements' outer s, or in no orbital, as between the atoms. Most metals' empty p shells aren't projected on, so their neighbours' counts and shares take in part of that weight.", "The d shell of Y is wide enough to take in part of the neighbours' states, so its weight in the filled states and at the Fermi level can be too high."], "values": {"filled_shells": {"Y 4d": {"electrons_per_atom": 1.9, "centre_eV": -2.69, "lower_mark_eV": -6.8, "upper_mark_eV": -0.4}, "Pd 4d": {"electrons_per_atom": 9.3, "centre_eV": -3.19, "lower_mark_eV": -4.8, "upper_mark_eV": -1.6}, "Ga 4s": {"electrons_per_atom": 1.2, "centre_eV": -7.05, "lower_mark_eV": -8.5, "upper_mark_eV": -1.7}, "Ga 4p": {"electrons_per_atom": 2.2, "centre_eV": -3.33, "lower_mark_eV": -5.3, "upper_mark_eV": -0.5}}, "states_at_the_fermi_level_per_eV_per_atom": 0.35, "mean_states_per_eV_per_atom_in_ranges_from_the_fermi_level": {"−1.5 to 0 eV": 0.48, "−0.3 to 0 eV": 0.35, "0 to 0.3 eV": 0.41, "0 to 1.5 eV": 0.5}, "shares_at_the_fermi_level_percent": {"Pd 4d": 33, "Ga 4p": 32, "Y 4d": 21, "Ga 4s": 4, "the rest": 11}, "states_at_the_fermi_level_per_eV_per_atom_of_its_element": {"Y 4d": 0.51, "Pd 4d": 0.2, "Ga 4s": 0.046, "Ga 4p": 0.39}}, "structure": {"cell": {"a": 7.81, "c": 3.898}, "sites": [["Y", "2a", 0, 0, 0], ["Pd", "8i", 0.1708, 0.5783, 0], ["Ga", "4f", 0.2771, 0.2771, 0]], "relaxed_in": "r²SCAN", "starting_structure": "a calculated one from the Alexandria database"}, "ground_state": {"method": "r²SCAN", "program": "our DFT code", "energy_above_hull_meV_per_atom": 54, "magnetic_order": "none"}, "notes_on_the_results": {"notes": ["Within 1.5 eV of the Fermi level the density of states, per eV and atom and averaged over about 0.1 eV, is highest (0.90) at the lower end of that range. Within 1.5 eV of the Fermi level it is lowest (0.34) at −0.10 eV."]}, "run_times": {"this_property": ["Our DFT code, r²SCAN single point with density of states (14 atoms, 225 k-points, 1,377-point k-mesh for the density of states): 53 s on 16 vCPUs (Intel Xeon)."]}}